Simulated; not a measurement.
{"formula": "BaGd2CuO5", "space_group": "Pnma", "property": "the electronic and static permittivities, Born charges and optical vibrations at Γ", "method": {"name": "the dielectric response, starting from the crystal as relaxed in BLYP", "program": "our DFT code", "run_in": "BLYP", "as_run": ["Our DFT code calculated the response to a field and the vibrations at Γ by perturbation theory in BLYP, for the relaxed crystal, in its magnetic order."], "by_quantity": ["birefringence: BLYP, of the electrons alone, at long wavelengths; in size", "refractive index: BLYP, of the electrons alone, at long wavelengths"], "in_general": "Perturbation theory gives the electronic permittivity and, except in most magnets, the Born charges. Where it can't take the ground state's functional, another stands in. Harmonic vibrations give the ions' part. Against measurements, r²SCAN's electronic permittivity was typically 5% off (HSE06's 2%), at worst 31% high or 66% low, and the top frequency 3%. Across 120 crystals, r²SCAN's static permittivity was typically 4% off below 20, and 21% above. Our DFT code gives the electrons' response and force constants. A repeat uses VASP. Our own scripts take slopes where runs give only forces or Berry phases, impose symmetry and sum rules, find the modes, and apply Gonze and Lee's formulas.", "caveats": ["In our tests r²SCAN's ε∞ was 7% above measurement in GaAs, but 29% in Cu₂O, whose band edge has d states."]}, "notes": ["Our DFT code calculated the response to a field and the vibrations at Γ by perturbation theory in BLYP, for the relaxed crystal, in its magnetic order."], "caution": "Some of these results are doubtful; see the notes after them.", "values": {"electronic_permittivity": 6.42, "static_permittivity": 28.2, "refractive_index": 2.533, "birefringence": 0.451, "lowest_optical_vibration_at_Γ_in_cm⁻¹": 47, "highest_vibration_at_Γ_without_the_longitudinal_shift_in_cm⁻¹": 538, "highest_vibration_at_Γ_with_the_longitudinal_shift_in_cm⁻¹": 539}, "structure": {"cell": {"a": 12.498, "b": 5.825, "c": 7.475}, "sites": [["Ba", "4c", 0.0942, 0.25, 0.0664], ["Gd", "4c", 0.2146, 0.25, 0.6091], ["Gd", "4c", 0.4273, 0.25, 0.8933], ["Cu", "4c", 0.3381, 0.25, 0.2752], ["O", "4c", 0.404, 0.25, 0.5834], ["O", "8d", 0.0698, 0.5081, 0.659], ["O", "8d", 0.229, 0.0064, 0.3495]], "relaxed_in": "BLYP", "starting_structure": "a calculated one from the Materials Project"}, "notes_on_the_results": {"notes": ["Electronic permittivity ε∞, with the ions held: 7.23 along a, 7.00 along b and 5.01 along c, with a mean of 6.42. Well below the gap and above the vibrations, the mean gives a refractive index of 2.533, and the birefringence is 0.451. In BLYP, whose gaps are usually too narrow, the least direct gap is only 0.91 eV, so the index and the figures that follow from it may be too large. In our tests r²SCAN's ε∞ was 7% above measurement in GaAs, but 29% in Cu₂O, whose band edge has d states.", "Born charges in e, as means over directions, with their range over an element's sites: Ba +2.81, Gd +3.81 to +4.25, Cu +1.56, O −2.68 to −2.39.", "Static permittivity, with the ions free and the cell held: 25.8 along a, 29.6 along b and 29.2 along c, with a mean of 28.2. Of the 21.8 that the ions add to the mean, 3.23 comes from the vibration at 68 cm⁻¹ (kinetic energy 76% Ba and 13% Gd), 2.34 from that at 167 cm⁻¹ (63% O, 22% Gd and 14% Cu) and 2.34 from that at 229 cm⁻¹ (43% O, 40% Gd and 15% Cu). The lowest vibration that adds 0.1 or more is at 55 cm⁻¹ (85% Ba and 15% Gd), and adds 0.16. The polar vibrations' mean frequency, weighted by what each adds and taken over inverse squares, is 109 cm⁻¹.", "Optical vibrations at Γ, without the longitudinal shift, run from 47 to 538 cm⁻¹, and number 105. The lowest one's kinetic energy is 80% Ba and 16% Gd, and the highest one's 100% O. With the field that a long polar wave brings, the highest frequency in any direction is 539 cm⁻¹."], "on_the_method": {"caveats": ["In BLYP, whose gaps are usually too narrow, the least direct gap is only 0.91 eV, so the index and the figures that follow from it may be too large."]}}, "run_times": {"this_calculation": ["Our DFT code, BLYP DFPT Γ-point phonons, permittivity and Born charges with their ground state (36 atoms, 48 k-points, 192-point k-mesh for the field's response in a reduced basis, spin-polarised): 2.0 h on 32 vCPUs (AMD EPYC)."]}}